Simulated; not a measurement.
{"formula": "LaY3Cr4O12", "space_group": "Pm", "property": "effective masses", "method": {"name": "r²SCAN+U without spin–orbit coupling or phonons, as the bare bands' conductivity masses, averaged over each edge's carriers at 300 K", "program": "The DFT code and BoltzTraP2 26.3.1"}, "notes": ["A carrier's mass is the harmonic mean over directions.", "The distance to the next band is the least at one k-point, among the states within 0.1 eV of the edge.", "The moments are held in their order, which a real crystal may have lost at 300 K. Another order, even of nearly the same energy, can halve or double a heavy mass.", "These masses can depend strongly on the U, and with the same U two codes differed by a quarter in one of our tests. Real carriers in such a crystal may hop as small polarons, which are left out.", "Coordinates of k are in the reciprocal axes of the conventional cell.", "The remaining notes are on the crystal's structure and ground state.", "In our tests on oxides, the gap in r²SCAN with a U missed measured ones by 0.5 eV on average, and was about as often too wide as too narrow.", "r²SCAN+U can choose the wrong magnetic order, or give one to a crystal that really has none."], "caution": "Some of these results are doubtful; see the notes after them.", "values": {"electron_mass_mₑ": 1.3, "electron_masses_by_direction_mₑ": {"along [10−1]": 1.1, "along b": 1.3, "at 2° from [101]": 1.5}, "electron_density_of_states_mass_mₑ": 5.1, "effective_density_of_conduction_states_at_300_K_per_cm3": 2.9e+20, "conduction_bottom_at": "Γ", "distance_to_the_next_conduction_band_of_its_spin_eV": 0.0, "hole_mass_mₑ": 4.1, "hole_masses_by_direction_mₑ": {"at 9° from [10−1]": 3.3, "along b": 4.4, "at 12° from [101]": 5.2}, "hole_density_of_states_mass_mₑ": 5.0, "effective_density_of_valence_states_at_300_K_per_cm3": 2.8e+20, "valence_top_at": "zone-boundary point k = (0.5, 0, −0.5)", "distance_to_the_next_valence_band_of_its_spin_eV": 0.02}, "structure": {"cell": {"a": 5.317, "b": 7.621, "c": 5.53, "beta": 90.06}, "sites": [["La", "1a", 0.0008, 0, -0.0003], ["Y", "1a", 0.4741, 0, 0.5125], ["Y", "1b", 0.5067, 0.5, 0.3907], ["Y", "1b", 0.9749, 0.5, 0.8854], ["Cr", "2c", 0.4898, 0.2542, 0.9523], ["Cr", "2c", 0.9928, 0.2534, 0.4504], ["O", "1a", 0.5647, 0, 0.9167], ["O", "1a", 0.8883, 0, 0.4368], ["O", "1b", 0.0952, 0.5, 0.4832], ["O", "1b", 0.3853, 0.5, 0.9903], ["O", "2c", 0.1961, 0.209, 0.7428], ["O", "2c", 0.3006, 0.2021, 0.2573], ["O", "2c", 0.6933, 0.3063, 0.6559], ["O", "2c", 0.7929, 0.3066, 0.1527]], "relaxed_in": "r²SCAN+U (U = 1 eV on Cr)", "starting_structure": "a guess, made by putting other elements into another crystal's structure, and relaxing or resizing it with learned potentials"}, "ground_state": {"method": "r²SCAN+U", "program": "dft", "energy_above_hull_meV_per_atom": 13, "magnetic_order": "antiferromagnetic"}, "notes_on_the_results": {"on_the_method": {"known_error": "We have no test on magnets or on bands as narrow as its holes', whose masses depend strongly on the functional and the U, and whose real carriers often hop as small polarons."}}, "run_times": {"this_property": ["r²SCAN+U single point with band energies, 5 runs (20 atoms, 180 k-points, spin-polarised): from 71 s (bands at 122 k-points) to 2.3 min (bands at 320 k-points) on 16 vCPUs (AMD EPYC), summing to 8.7 min.", "BoltzTraP2, band interpolation and Boltzmann transport (20 atoms, 18 bands, 645 irreducible k-points): 14 s on 4 vCPUs (AMD EPYC).", "Together these used 2.3 vCPU-hours."]}}